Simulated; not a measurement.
{"series": "Ge on Zn's site in ZnSe, at each charge, as a scatterer of heat", "what_changes": "the charge", "about": "These values are gathered from the members' own records, and the series may have further members that aren't given here. A pair of members is compared in the methods that have both. The methods disagree on it if two put it in opposite orders, each by more than any stated margin, and it's otherwise too close to tell if one is within that margin. Signs are counted likewise. A percentage is null where the mean size is within the margin. Agreement between methods doesn't show that they're right.", "quantities": [{"quantity": "the thermal resistivity that 1e20 defects per cm³ add at 300 K, in m K/kW", "methods_and_checks": ["Each value is from VASP's force constants in that method, our T-matrix for one defect, and phono3py's Boltzmann equation, with our own sum over the three lowest branches. HSE06 and PBEsol take part of their force constants from r²SCAN, so the three aren't independent. Scattering by free carriers is left out, and for dopants that give them the measured added resistivity is typically four times r²SCAN's. For other impurities r²SCAN's is typically off by a factor of 1.6, either way. Both missed our pass mark of 1.5. Defects nearly always lower the conductivity, so the tally of signs says little here."], "members": [{"member": "a charge of +2", "r²SCAN": 12.5, "HSE06": 15.4, "PBEsol": 9.42}, {"member": "a charge of 0", "r²SCAN": 41.4, "HSE06": 41.6, "PBEsol": 41.2}], "agreement": {"all methods": {"on_each_member's_sign": {"agree": 2, "disagree": 0}, "on_each_pair's_order": {"agree": 1, "disagree": 0}}, "HSE06 against r²SCAN": {"on_each_member's_sign": {"agree": 2, "disagree": 0}, "on_each_pair's_order": {"agree": 1, "disagree": 0}, "mean_difference": 1.55, "mean_absolute_difference_as_percent_of_the_mean_size": 5.8, "mean_absolute_difference_in_changes_between_members_as_percent_of_their_mean_size": 9.3}, "PBEsol against r²SCAN": {"on_each_member's_sign": {"agree": 2, "disagree": 0}, "on_each_pair's_order": {"agree": 1, "disagree": 0}, "mean_difference": -1.64, "mean_absolute_difference_as_percent_of_the_mean_size": 6.1, "mean_absolute_difference_in_changes_between_members_as_percent_of_their_mean_size": 10.0}}}, {"quantity": "the fall in the conductivity, as a mean over directions, at 300 K with 1e20 defects per cm³, in per cent", "methods_and_checks": ["Each value is from VASP's force constants in that method, our T-matrix for one defect, and phono3py's Boltzmann equation, with our own sum over the three lowest branches. HSE06 and PBEsol take part of their force constants from r²SCAN, so the three aren't independent. Scattering by free carriers is left out, and for dopants that give them the measured added resistivity is typically four times r²SCAN's. For other impurities r²SCAN's is typically off by a factor of 1.6, either way. Both missed our pass mark of 1.5. Defects nearly always lower the conductivity, so the tally of signs says little here."], "members": [{"member": "a charge of +2", "r²SCAN": 18.9, "HSE06": 21.6, "PBEsol": 15.0}, {"member": "a charge of 0", "r²SCAN": 43.6, "HSE06": 42.7, "PBEsol": 43.5}], "agreement": {"margin": 1.0, "all methods": {"on_each_member's_sign": {"agree": 2, "disagree": 0}, "on_each_pair's_order": {"agree": 1, "disagree": 0}}, "HSE06 against r²SCAN": {"on_each_member's_sign": {"agree": 2, "disagree": 0}, "on_each_pair's_order": {"agree": 1, "disagree": 0}, "mean_difference": 0.9, "mean_absolute_difference_as_percent_of_the_mean_size": 5.8, "mean_absolute_difference_in_changes_between_members_as_percent_of_their_mean_size": 14.6}, "PBEsol against r²SCAN": {"on_each_member's_sign": {"agree": 2, "disagree": 0}, "on_each_pair's_order": {"agree": 1, "disagree": 0}, "mean_difference": -2.0, "mean_absolute_difference_as_percent_of_the_mean_size": 6.4, "mean_absolute_difference_in_changes_between_members_as_percent_of_their_mean_size": 15.4}}}, {"quantity": "the guest's mean stiffness against being moved alone, as a change in per cent from that of the atom that it replaces", "methods_and_checks": ["Each value is from VASP's force constants in that method, our T-matrix for one defect, and phono3py's Boltzmann equation, with our own sum over the three lowest branches. HSE06 and PBEsol take part of their force constants from r²SCAN, so the three aren't independent. Scattering by free carriers is left out, and for dopants that give them the measured added resistivity is typically four times r²SCAN's. For other impurities r²SCAN's is typically off by a factor of 1.6, either way. Both missed our pass mark of 1.5."], "members": [{"member": "a charge of +2", "r²SCAN": 96.0, "HSE06": 110.0, "PBEsol": 81.0}, {"member": "a charge of 0", "r²SCAN": 3.0, "HSE06": 6.0, "PBEsol": 4.0}], "agreement": {"margin": 2.0, "all methods": {"on_each_member's_sign": {"agree": 2, "disagree": 0}, "on_each_pair's_order": {"agree": 1, "disagree": 0}}, "HSE06 against r²SCAN": {"on_each_member's_sign": {"agree": 2, "disagree": 0}, "on_each_pair's_order": {"agree": 1, "disagree": 0}, "mean_difference": 8.5, "mean_absolute_difference_as_percent_of_the_mean_size": 17.2, "mean_absolute_difference_in_changes_between_members_as_percent_of_their_mean_size": 11.8}, "PBEsol against r²SCAN": {"on_each_member's_sign": {"agree": 2, "disagree": 0}, "on_each_pair's_order": {"agree": 1, "disagree": 0}, "mean_difference": -7.0, "mean_absolute_difference_as_percent_of_the_mean_size": 16.2, "mean_absolute_difference_in_changes_between_members_as_percent_of_their_mean_size": 17.2}}}]}